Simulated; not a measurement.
{"film": "amorphous In–Ga–Zn oxide (In:Ga:Zn = 1:1:2)", "defect": "one added H", "method": "Plane-wave PAW DFT in VASP 6.6.1, with the potentials In_d, Ga_d_GW, Zn, O and H, at 450 eV, in a periodic amorphous cell of about 72 metal atoms, made self-consistent at the one k-point (¼, ¼, ¼). Each run begins with a rough one in PBEsol, which in a charged cell gives a BRMIX warning, as it starts from neutral atoms. Every run is a single point at a structure that r²SCAN relaxed in our DFT code, in a cell that a learned potential had quenched. A defect's structure is a minimum from a search about one site. It needn't be the lowest there, nor its charge the stable one. The cell has one defect for about 100 O, and a uniform background cancels any charge. Its O are matched to the perfect film's by the least movement, which also names any vacant site, and a distance from the defect is from the nearest of that site and its H. r²SCAN and LAK are meta-GGAs, and HSE06 is a screened hybrid. A quadrupole coupling, as NMR sees it, is C_Q = eQV_zz/h, where V_zz is the largest principal value in size of the electric field gradient at the nucleus, with the atoms at rest and no spin. η is that tensor's asymmetry, from 0 to 1, and near 1 the sign of C_Q means little. Q is 2.85783 for ²H, −25.58 for ¹⁷O, 772 for ¹¹⁵In, 107 for ⁷¹Ga and 122 for ⁶⁷Zn, in mb (Pyykkö, Mol. Phys. 116, 1328, 2018), the last good to 8%. The cores are frozen, so their polarisation is left out. The atoms described are any H, any hydroxyl's O, the nearest metal to any H on metal and, where electrons are trapped, the nearby metal or pair of metals whose spheres gain most s electrons in r²SCAN. Beside an H, those must also match the metals that hold the electrons in our DFT code. If that leaves no O or no metal, the most changed one is added, which is that within 4 Å whose 1s level the defect moves most, up or down. In, Ga and Zn count as bonded to O within 2.65, 2.35 and 2.5 Å, and to H within 2.45, 2.2 and 2.25, and H to O within 1.3.", "film's_making": "The film is modelled by 8 cubic, periodic and stoichiometric cells of 162 atoms, with no surface and no hydrogen of their own. A learned potential cooled each from a melt, at 30 K/ps from 1,900 to 700 K, at no pressure. Most compositions were cooled more slowly, but those like this one then tend to crystallise. r²SCAN relaxed the cells to zero pressure, though a cube keeps a shear stress of about 1 GPa, and aged them: it put a vacancy (neutral, and +2) or a proton at each O, or a hydride beside each metal atom, relaxed, undid that and relaxed again, and kept any form that was over 0.04 eV lower with no O–O or metal–metal bond. A wider search can still find lower ones. A sputtered or ALD film isn't made so, and its structure may differ.", "known_errors": "Against PySCF's r²SCAN with all electrons in 11 small molecules, the gradients at In, Ga and Zn were on average 10 to 12% too small with the usual potentials, and 2 to 4% with semicore ones, which free the next s and p shells. With either they were about 4% too small at O, and 3% too large at H. In four cells of amorphous InGaZnO₄, semicore potentials raised In's by 10%, Ga's by 9% and Zn's by 4%. No value here is corrected for that. In five defects' cells with the usual potentials, a cutoff of 600 eV or four k-points moved an element's in r²SCAN by under 1% on average. No larger cell was tried, and no second code has repeated a film.", "lab_check": "Against seven measured couplings of Zn, Ga and O in crystalline oxides and hydroxides, r²SCAN's median miss was 20%, which misses our bar of 15%, LAK's 20% and HSE06's 18%. r²SCAN's were 20 to 26% too small at three Ga, 43% at the one Zn, and up to 17% too large at three O. With semicore potentials, which we tried afterwards, its median miss was 18%. We found none at In or H, or in a film.", "series": "Quadrupole couplings: added H atoms in amorphous In–Ga–Zn oxide (In:Ga:Zn = 1:1:2)", "cell": {"name": "cell 4, site 107", "atoms_with_no_defect": "In18 Ga18 Zn36 O90", "side_Å": 12.73, "film's_density_g/cm³": 5.67}, "charge": "−1", "hydrogen_is": "H on metal", "atoms_within_4_Å_of_the_defect_or_described_below,_by_their_numbers_in_this_cell,_xyz_in_Å": "H 162: 0.00 0.00 0.00; In 11: 1.44 0.79 -0.78; In 14: -1.09 0.23 1.50; Zn 53: -0.85 -1.12 -1.69; O 129: -2.28 -0.51 -0.33; O 92: 0.09 -1.77 1.71; O 115: 1.00 -0.65 -2.28; O 107: 2.62 0.26 0.87; O 98: 0.70 2.68 -0.29; Zn 62: 1.66 -0.56 2.33; O 156: -1.24 1.53 -2.22; O 126: -1.64 2.21 1.20; Zn 57: -1.25 2.81 -0.72; O 154: 0.31 0.60 3.14; Zn 64: 0.84 -3.10 0.54; O 93: 0.01 -3.01 -1.39; In 15: -3.16 0.61 -1.94; O 79: -2.40 -0.86 2.79; O 112: 2.72 -2.65 -0.07; Ga 33: -1.36 -2.42 2.68; In 13: 2.14 -2.52 -2.09; O 111: 2.89 1.86 -1.89; Zn 65: -3.51 -1.67 0.66; O 150: -2.20 -0.94 -3.18", "about_this_form": ["This form came from a search for H on metal, which usually isn't the lowest at this charge: in r²SCAN a hydroxyl beside a metal–metal bond is often lower.", "The film doesn't go back once this defect is undone, so its changes include a lasting rearrangement."], "nuclei": [{"nucleus": "²H of atom 162", "is": "an H on metal", "neighbours_(and_how_many_O_each_metal_has)": "In at 1.82 Å (4 O), In at 1.87 Å (5 O), Zn at 2.20 Å (4 O); nearest O at 2.36 and 2.46 Å", "C_Q_MHz": {"r²SCAN": 0.07, "LAK": 0.072, "HSE06": 0.072}, "η": {"r²SCAN": 0.35, "LAK": 0.35, "HSE06": 0.37}}, {"nucleus": "¹⁷O of atom 111", "is": "the most changed O within 4 Å", "neighbours_(and_how_many_O_each_metal_has)": "Zn at 1.98 Å (4 O), In at 2.12 Å (4 O), In at 2.12 Å (6 O), In at 2.35 Å (5 O)", "from_the_defect_Å": 3.92, "in_the_perfect_film": "Zn at 1.98 Å (4 O), In at 2.12 Å (6 O), In at 2.19 Å (5 O), In at 2.30 Å (5 O)", "moved_from_there_Å": 0.08, "in_the_perfect_film_in_r²SCAN": {"C_Q_MHz": 3.35, "η": 0.54}, "C_Q_MHz": {"r²SCAN": 2.62, "LAK": 2.41, "HSE06": 2.8}, "η": {"r²SCAN": 0.98, "LAK": 1.0, "HSE06": 0.99}}, {"nucleus": "¹¹⁵In of atom 11", "is": "the nearest metal to an H on metal", "neighbours": "O at 2.08, 2.10, 2.12 and 2.12 Å; H at 1.82 Å; nearest metal In at 3.08 Å", "from_the_defect_Å": 1.82, "in_the_perfect_film": "O at 2.08, 2.08, 2.11, 2.19 and 2.31 Å; nearest metal Zn at 3.08 Å", "moved_from_there_Å": 0.29, "in_the_perfect_film_in_r²SCAN": {"C_Q_MHz": 179, "η": 0.83}, "C_Q_MHz": {"r²SCAN": 126, "LAK": 127, "HSE06": 129}, "η": {"r²SCAN": 0.9, "LAK": 0.9, "HSE06": 0.9}}], "other_atoms_within_4_Å": {"columns": "the atom (and its neighbours), its distance from the defect in Å, C_Q in MHz in the perfect film in r²SCAN, the same here in r²SCAN, LAK and HSE06, and η here in r²SCAN", "rows": ["In 14 (5 O and 1 H, was 5 O) 1.87 -117 -123 -121 -129 0.86", "Zn 53 (4 O and 1 H, was 4 O) 2.20 -18.3 -17.6 -18.0 -18.2 0.73", "O 129 (In2Zn2) 2.36 2.54 2.48 2.35 2.58 0.79", "O 92 (InGaZn2, was In2Zn2) 2.46 -3.02 3.59 3.40 3.72 0.52", "O 115 (In3Zn) 2.57 -2.98 -1.91 -1.75 -2.10 0.65", "O 107 (InZn2) 2.78 -1.50 3.22 2.96 -3.40 1.00", "O 98 (In2Zn) 2.78 5.26 4.72 4.27 5.01 0.68", "Zn 62 (4 O) 2.92 23.6 22.5 22.9 23.1 0.17", "O 156 (InGaZn) 2.97 3.67 3.57 3.32 3.73 0.94", "O 126 (InZn3) 3.00 -2.24 1.83 1.76 1.91 0.91", "Zn 57 (5 O) 3.16 -8.1 -6.5 -6.6 -6.5 0.52", "O 154 (InGaZn) 3.21 -3.14 -3.42 -3.16 -3.67 0.88", "Zn 64 (4 O) 3.26 -24.5 20.0 20.4 20.5 0.65", "O 93 (InGaZn2) 3.31 3.19 -2.91 -2.73 -3.03 0.93", "In 15 (6 O) 3.76 140 157 156 168 0.56", "O 79 (In2Ga) 3.78 4.12 4.00 3.74 4.22 0.17", "O 112 (In2Zn2) 3.80 2.13 2.64 2.50 2.77 0.43", "Ga 33 (4 O) 3.86 20.4 -14.8 -14.8 -15.3 0.26", "In 13 (6 O) 3.91 -171 -195 -193 -208 0.77", "Zn 65 (4 O) 3.94 19.1 17.5 17.9 17.9 0.30", "O 150 (InZn3) 3.97 4.36 4.21 4.02 4.36 0.47"]}, "run_times": ["r²SCAN ground state, with core levels and field gradients, in VASP, 2 runs (162 to 163 atoms): 636 to 730 s each on 16 vCPUs (Intel Xeon).", "LAK ground state, with core levels and field gradients, in VASP (163 atoms): 954 s on 16 vCPUs (AMD EPYC).", "HSE06 ground state, with core levels and field gradients, in VASP (163 atoms): 2,755 s on 16 vCPUs (Intel Xeon)."]}